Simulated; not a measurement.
{"formula": "ZrVB3", "space_group": "Cmcm", "property": "relaxed structure and formation energy", "method": {"name": "r²SCAN", "program": "dft", "known_error": "On alloys and other crystals with few anions or none in our tests, it missed measured formation enthalpies by 0.05 eV per atom and volumes by 1.5% on average. Its competing phases and elements may have used any of our builds. Put on one zero, their energies agreed within 0.13 meV per atom in nine of ten, but about one magnetic run in fifty ended in another state."}, "notes": ["A learned potential took the relaxation's first steps, and DFT finished it. No distortion of lower symmetry was looked for, except any that an order of spins or orbitals brings, so the crystal may be unstable against one.", "The hull is built from a list of measured and predicted phases of these elements, in the same method. Most of those were relaxed by a learned potential and then loosely by DFT, which in a few left the potential's cell as it was.", "In our tests the cohesive energies of 22 transition metals missed by 0.4 eV per atom on average, and a compound carries its elements' errors in proportion.", "The states at the Fermi level are averaged over about 0.1 eV.", "A label such as B1 counts that element's sites, in the structure's order.", "The formation energy is relative to ω-Zr (lower in r²SCAN than its usual form), bcc V and α-rhombohedral B.", "Our list of phases has no other structure of this formula, so none was compared."], "structure": {"cell": {"a": 3.337, "b": 19.032, "c": 3.102}, "sites": [["Zr", "4c", 0, 0.0737, 0.25], ["V", "4c", 0, 0.793, 0.25], ["B", "4c", 0, 0.3766, 0.25], ["B", "4c", 0, 0.476, 0.25], ["B", "4c", 0, 0.6731, 0.25]], "relaxed_in": "r²SCAN", "before_relaxation": {"source": "a calculated one from the Alexandria database", "space_group": "Cmcm", "cell": {"a": 3.347, "b": 19.087, "c": 3.113}, "sites": [["Zr", "4c", 0, 0.0736, 0.25], ["V", "4c", 0, 0.7931, 0.25], ["B", "4c", 0, 0.3766, 0.25], ["B", "4c", 0, 0.476, 0.25], ["B", "4c", 0, 0.6729, 0.25]]}}, "values": {"formation_energy_eV_per_atom": -0.885, "energy_above_hull_meV_per_atom": 119, "cohesive_energy_eV_per_atom": 6.67, "band_gap_eV": 0.0, "states_at_fermi_level_per_eV_per_atom": 0.2, "unenhanced_sommerfeld_coefficient_mJ_per_K2_per_mol_of_atoms": 0.47, "density_g_per_cm3": 5.89, "volume_Å3_per_atom": 9.85, "magnetic_order": "none", "dimensions_of_bonding": 3, "is_polar": false, "nearest_neighbours_Å": {"B–B": 1.8, "V–B": 2.28, "Zr–B": 2.47}, "neighbours": {"Zr": "12 B (8 at 2.47, 2 at 2.50 and 2 at 2.52 Å), 2 V at 2.97 Å and 6 Zr (2 at 3.10, 2 at 3.21 and 2 at 3.34 Å)", "V": "7 B (1 at 2.28, 2 at 2.31 and 4 at 2.37 Å), 8 V (4 at 2.80, 2 at 3.10 and 2 at 3.34 Å) and 2 Zr at 2.97 Å", "B1": "3 B (2 at 1.82 and 1 at 1.89 Å), 2 V at 2.31 Å and 4 Zr at 2.47 Å", "B2": "3 B (2 at 1.80 and 1 at 1.89 Å) and 6 Zr (4 at 2.47 and 2 at 2.50 Å)", "B3": "2 B at 1.82 Å (117° apart), 5 V (1 at 2.28 and 4 at 2.37 Å) and 2 Zr at 2.52 Å"}, "lowest_mixture_of_other_formulas": [{"formula": "ZrB2", "space_group": "P6/mmm", "share_of_atoms": 0.6, "formation_energy_eV_per_atom": -1.063, "structure_is_from": "the Materials Project"}, {"formula": "VB", "space_group": "Cmcm", "share_of_atoms": 0.4, "formation_energy_eV_per_atom": -0.917, "structure_is_from": "the Materials Project"}], "energy_above_that_mixture_meV_per_atom": 119}, "notes_on_the_results": {"notes": ["No lower state came from starting with parallel or opposed spins.", "Its electrons could fill whole bands, but these overlap the next by at least 0.71 eV."]}, "run_times": {"relaxation_and_ground_state": ["The learned potential PET-OMat, first guess at the structure, which DFT may not use (10 atoms): 11 s on 4 vCPUs (AMD EPYC).", "r²SCAN single point, 9 runs (10 atoms): from 9 s (96 k-points, spin-polarised) to 44 s (336 k-points, spin-polarised, light settings) on 4 vCPUs (Intel Xeon), summing to 2.7 min.", "r²SCAN single point, 4 runs (20 atoms, spin-polarised, light settings): from 20 s (168 k-points) to 27 s (240 k-points) on 16 vCPUs (Intel Xeon), summing to 93 s.", "r²SCAN relaxation, 2 runs (10 atoms): 9 s (384 k-points, 6 steps) and 12 s (900 k-points, 5 steps) on 16 vCPUs (Intel Xeon).", "r²SCAN single point with band energies, 2 runs (10 atoms, 440 k-points): 13 s (bands at 387 k-points) and 22 s (bands at 1,217 k-points) on 16 vCPUs (Intel Xeon).", "r²SCAN single point with band energies, 2 runs (10 atoms, 440 k-points): 14 s (bands at 36 k-points) and 20 s (bands at 40 k-points) on 4 vCPUs (Intel Xeon).", "Together these used 54 vCPU-minutes."]}}